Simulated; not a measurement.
{"property": "adsorption energy", "adsorbate": "aniline", "adsorbate_name": "aniline", "adsorbate_formula": "C6H7N", "surface": "bare anatase TiO₂(101)", "series": ["Adsorption of ammonia and the primary amines, RNH2, on bare anatase TiO₂(101), changing the group R", "Adsorption of substituted benzenes on bare anatase TiO₂(101), changing the substituent", "Adsorption of aniline on bare oxides, changing the oxide", "Adsorption of aniline on bare TiO₂ and SrTiO₃, changing the form and face"], "definition": "The energy of the slab with one adsorbate, less those of the relaxed clean slab and the free adsorbate, so that a negative one means binding. It has no zero-point, thermal or spin–orbit term.", "method": "Plane-wave PAW DFT, with a dipole correction and Gaussian smearing of 0.01 eV, extrapolated to none. r²SCAN+rVV10 relaxed the slabs at a cutoff of 570 eV with the Γ point. rev-vdW-DF2, RPBE-D3, HSE06-D3 and ωB97M-V are self-consistent single points on those structures, at 510 eV (570 for ωB97M-V). D3 is the dftd3 library's, with zero damping for RPBE and Becke–Johnson damping for HSE06. The free adsorbate is in a box, at Γ, relaxed from a conformer that the learned potential OrbMol chose. The DFT code's cutoffs are the middle of a smooth edge, and its single points have its search for lower electronic states. The slab's runs have no spin, and that with the adsorbate was tested for a magnetic state.", "slab": "The slab was cut from the bulk crystal, with 4 corrugated layers, of which the lowest is held. Its back is bare and relaxed. Its cell has 96 O and 48 Ti, and one adsorbate on one side, which is 0.86 per nm².", "search": "The learned potential PET-MAD with D3 and another learned potential proposed poses from 240 starts and 64 further moves. DFT took a few steps in 10 trials, and went on to relax 4. The search was for the whole molecule, and didn't look for its reactions, whose products may lie much lower. Starts were put in contact, so a barrier may lie between the gas and a structure here.", "known_errors": "Against 25 measured energies of small molecules on bare MgO, TiO₂ and ZnO, r²SCAN+rVV10 passed our check. It missed them by 0.12 eV on average (20% of their mean), always binding too strongly, and changes between like cases by 0.08 eV (23%). The other methods' errors in the energies were 9% in rev-vdW-DF2, 17% in RPBE-D3, 24% in HSE06-D3 and 19% in ωB97M-V. In 76 adsorptions of molecules on silicon and, less often, its oxide and nitride, mostly weak ones, the mean differences from our values corrected to CCSD(T) were 8% (0.05 eV) for r²SCAN+rVV10, 10% for rev-vdW-DF2, 12% for ωB97M-V, 15% for RPBE-D3 and 17% for HSE06-D3. In 70 random cases, two searches that were at least as thorough as this one differed by over 0.05 eV in five (by up to 1.2 eV, or about 50%), and in a sixth only one of them found a minimum with the molecule whole. So a lower structure is missed in a few per cent or more. In 25 cases, 1.3 to 2 times the area moved the energy by 0.02 eV on average (1%), and 0.19 at most. In 27 cases on nine crystalline faces, a slab half as thick again moved it by 0.01 eV on average (1%) and 0.08 at most, but on rutile TiO₂(110) the thickness moved it by up to 0.3 eV (12%).", "adsorption_energy_eV": {"r²SCAN+rVV10": -1.46, "rev-vdW-DF2": -1.26, "RPBE-D3": -1.33, "HSE06-D3": -1.58, "ωB97M-V": -1.55}, "agreement": "The 5 functionals agree on the sign. They span 0.32 eV, or 22% of r²SCAN+rVV10's value.", "log10_of_the_desorption_rate_per_s": {"about": "Only an estimate, which takes the binding energy for the barrier. Its prefactor of 1e16 per second is assumed, and could be off by two or three powers of ten. Each 0.1 eV of error in the energy is about another, and r²SCAN+rVV10 mostly binds too strongly, so the true rate is probably higher, and may lie outside the range. A reaction may come first.", "150 °C": {"r²SCAN+rVV10": -1, "range_over_the_functionals": [-3, 1]}, "300 °C": {"r²SCAN+rVV10": 3, "range_over_the_functionals": [2, 5]}}, "in_r²SCAN+rVV10": {"geometry": {"about": "A bond here is a distance within 0.4 Å of the sum of two covalent radii, or 0.3 Å with H.", "binding": "Its N is bonded to 1 Ti of the surface.", "bonds_to_the_surface": {"adsorbate N (which had bonds to 1 C and 2 H) to surface Ti (which had bonds to 5 O)": {"ang": [2.34], "bond_index_ICOBI": [0.28]}}, "height_of_its_lowest_N_over_the_outermost_O_ang": 1.38, "its_most_changed_bonds_free_and_adsorbed_ang": {"C–N": [[1.39, 1.432]], "N–H": [[1.007, 1.019], [1.007, 1.015]], "C–C": [[1.399, 1.389], [1.386, 1.392], [1.386, 1.39], [1.39, 1.388]]}, "angles_free_and_adsorbed_deg": {"at its bonded N": [[112.3, 115.4, 115.4], [108.7, 111.7, 111.7]]}, "largest_move_in_the_slab_but_for_H_ang": {"O": 0.19}, "shortest_distance_to_its_periodic_images_ang": 6.08}, "parts_of_the_energy_eV": {"straining_the_slab": 0.24, "straining_the_adsorbate": 0.04, "between_its_periodic_images_without_the_slab": 0.0, "joining_the_two_in_those_shapes": -1.74}, "rVV10's_term_within_the_whole_eV": -0.43, "bader_charges_e": {"net_on_the_adsorbate's_atoms": 0.12, "at_its_closest_bonds_before_and_after": {"adsorbate N (which had bonds to 1 C and 2 H)": [-1.15, -1.16], "surface Ti (which had bonds to 5 O)": [2.29, 2.32]}}, "dipole_of_the_free_adsorbate_debye": 1.7, "shift_of_the_vacuum_level_on_adsorption_eV": -0.77, "other_relaxed_structures": [{"binding": "Its N is bonded to 1 Ti of the surface.", "closest_bonds": ["adsorbate N (which had bonds to 1 C and 2 H) to surface Ti (which had bonds to 5 O), 2.32 Å"], "energy_from_the_same_zero_eV": -1.35}, {"binding": "Its C is near enough to the surface's Ti for a long or partial bond. It donates 1 hydrogen bond.", "closest_bonds": ["adsorbate C (which had bonds to 2 C and 1 H) to surface Ti (which had bonds to 5 O), 2.86 Å"], "energy_from_the_same_zero_eV": -0.83}], "structure": {"about": "In Å, from the slab's nearest atom, with z along the outward normal.", "cell_ang": [[11.325, 0.0, 0.0], [0.0, 10.247, 0.0], [0.0, 0.0, 34.0]], "adsorbate": ["N 1.48 2.58 1.43", "C 0.30 3.07 2.06", "C 0.31 4.32 2.68", "C -0.87 4.83 3.22", "C -2.06 4.12 3.14", "C -2.06 2.87 2.52", "C -0.89 2.34 1.99", "H 2.32 2.82 1.96", "H 1.45 1.57 1.30", "H 1.22 4.90 2.70", "H -0.85 5.81 3.69", "H -2.97 4.53 3.54", "H -2.98 2.29 2.46", "H -0.89 1.36 1.53"], "nearest_atoms_of_the_slab": ["O 0.00 0.00 0.00", "Ti 1.84 3.47 -0.71", "O 1.84 5.12 0.09", "O 1.85 1.55 -1.40", "O -0.07 3.02 -0.79", "O 3.74 2.97 -0.56", "O 3.70 -0.02 0.05", "O -1.95 1.52 -1.36", "Ti -0.05 1.17 -1.47", "Ti -1.95 3.49 -0.80", "O -3.84 2.97 -0.57", "O -1.91 5.10 0.05", "O -3.83 -0.03 0.05", "Ti 3.72 1.15 -1.38"]}}, "orbital_levels_from_the_vacuum_eV": {"about": "A thin slab's edges differ from a thick crystal's, and may be those of either face. An empty level within 1.2 eV of the vacuum is left out.", "r²SCAN+rVV10": {"clean_slab_over_the_whole_zone": {"highest_filled": -7.73, "lowest_empty": -4.96}, "free_adsorbate": {"highest_filled": -5.13}, "clean_slab_on_the_mesh": {"highest_filled": -7.85, "lowest_empty": -4.96}, "with_the_adsorbate_on_the_mesh": {"highest_filled": -6.13, "lowest_empty": -4.2, "shares_of_those_on_the_adsorbate": [0.93, 0.0]}}, "HSE06": {"clean_slab_over_the_whole_zone": {"highest_filled": -8.46, "lowest_empty": -4.55}, "free_adsorbate": {"highest_filled": -5.62}, "clean_slab_on_the_mesh": {"highest_filled": -8.58, "lowest_empty": -4.55}, "with_the_adsorbate_on_the_mesh": {"highest_filled": -6.57, "lowest_empty": -3.79, "shares_of_those_on_the_adsorbate": [0.94, 0.0]}}}, "runs_below": "They are those on the slab with its adsorbate, and any that ran out of memory. The references' had like inputs, and are left out with their warnings. The first steps were stopped after six on purpose, which the DFT code can call a failure.", "run_times": ["relaxations with a learned potential, and not DFT (158 atoms): 30 s on one shared H100.", "search for poses with the learned potential PET-MAD-S 1.6.0 and D3 (158 atoms): 2,295 s on 16 vCPUs (AMD EPYC).", "r²SCAN+rVV10 first steps from several poses in the DFT code, 3 runs (158 atoms): 282 to 608 s each on 8 vCPUs (AMD EPYC).", "r²SCAN+rVV10 relaxation, 4 runs (158 atoms): 197 to 369 s each on 8 vCPUs (AMD EPYC).", "r²SCAN+rVV10 single point, 3 runs (158 atoms): 653 to 808 s each on 8 vCPUs (AMD EPYC, Intel Xeon).", "rev-vdW-DF2 and RPBE single points (158 atoms): 80 s on 8 vCPUs (AMD EPYC).", "HSE06 single point (158 atoms): 20 s on one H200.", "ωB97M-V single point (158 atoms): 30 s on one H200."]}